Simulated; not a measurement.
{"formula": "SnTe", "space_group": "Cmcm", "property": "plasma frequency and Fermi velocity", "method": {"name": "r²SCAN+rVV10", "program": "The DFT code and BoltzTraP2 26.3.1", "known_error": "In our tests on 28 metals, its plasma frequencies missed the measured ones by 13% in the median and were mostly too high, most of all in the magnets Fe and FeSn, at 1.7 and 2.6 times the measured."}, "caution": "Some of these results are doubtful; see the notes after them.", "structure": {"cell": {"a": 4.505, "b": 12.434, "c": 4.523}, "sites": [["Sn", "4c", 0, 0.1296, 0.25], ["Te", "4c", 0, 0.3634, 0.25]], "relaxed_in": "r²SCAN+rVV10", "starting_structure": "a calculated one from the Alexandria database"}, "values": {"plasma_frequency_eV": null, "rms_fermi_velocity_1e5_m_per_s": null, "resistivity_times_mean_free_path_1e-16_ohm_m2": null}, "ground_state": {"method": "r²SCAN+rVV10", "program": "dft", "energy_above_hull_meV_per_atom": 26, "magnetic_order": "none"}, "notes_on_the_results": {"notes": ["BoltzTraP2 interpolated the bands from 1782 irreducible k-points. The sums over the Fermi surface are at 300 K, without spin–orbit coupling. The plasma frequency is Drude's, unscreened. All electrons are taken to have one mean free path λ, which isn't calculated. Correlations that make electrons heavier are left out. The figures below failed a check, so they are only a guide, and aren't given as values.", "The plasma frequency is 0.22 eV along c, 0.22 along b and 0.18 along a, with a root mean square of 0.21. The root-mean-square velocity is 3.22 × 10⁵ m/s. On their own k-mesh, these sums have 0.005 states per eV and atom at the Fermi level.", "The resistivity times λ is 3500 × 10⁻¹⁶ Ω m² along b, 4000 along c and 5100 along a, with a harmonic mean of 4100. A product of over 999 isn't given as a value, since it is only rough, and the k-mesh's noise can make it far too low.", "With under 0.02 states per eV and atom at the Fermi level the sums are unsure, since the k-meshes may miss or misjudge such small pockets of carriers. The valence and conduction bands overlap by next to nothing, if at all, so the number of carriers depends strongly on the temperature.", "A plasma frequency under 0.2 eV may be mostly the k-mesh's noise.", "The remaining notes are on the crystal's structure and ground state.", "The crystal lies 26 meV per atom above another structure of this formula, a measured one (COD 4031692) in space group Fm-3m.", "The ground state's bands, in r²SCAN+rVV10, touch or overlap only slightly, and that functional can close a real gap."]}, "run_times": {"this_property": ["r²SCAN+rVV10 single point with band energies (4 atoms, 200 k-points, bands at 112 k-points): 7 s on 4 vCPUs (AMD EPYC).", "r²SCAN+rVV10 single point with band energies, 6 runs (4 atoms, 200 k-points): from 6 s (bands at 320 k-points) to 16 s (bands at 1,782 k-points) on 16 vCPUs, summing to 53 s.", "BoltzTraP2, band interpolation and Boltzmann transport, 4 runs (4 atoms, 2 bands): from 4 s (112 irreducible k-points) to 28 s (1,782 irreducible k-points) on 4 vCPUs (Intel Xeon), summing to 43 s.", "Together these used 17 vCPU-minutes."]}}